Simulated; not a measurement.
{"formula": "Cu3Au2Si", "space_group": "Cm", "property": "relaxed structure and formation energy", "method": {"name": "r²SCAN", "program": "our DFT code", "known_error": "On alloys and other crystals with few anions or none in our tests, it missed measured formation enthalpies by 0.05 eV per atom and volumes by 1.5% on average. Its competing phases and elements may have used any of our builds. Put on one zero, their energies agreed within 0.13 meV per atom in nine of ten, but about one magnetic run in fifty ended in another state."}, "notes": ["The values with spin–orbit coupling rest on a further run, with no atom moved. All the others leave it out. In our tests on six compounds, our DFT code and VASP differed by 0.01 eV per atom on average in the coupling's effect on the formation energy.", "The hull is built from a list of measured and predicted phases of these elements, in the same method. Most of those were relaxed by a learned potential and then loosely by DFT, which in a few left the potential's cell as it was.", "In our tests the cohesive energies of 22 transition metals missed by 0.4 eV per atom on average, and a compound carries its elements' errors in proportion.", "The states at the Fermi level are averaged over about 0.1 eV.", "A label such as Cu1 counts that element's sites, in the structure's order.", "The formation energy is relative to fcc Cu, fcc Au and diamond Si.", "Our list of phases has no other structure of this formula, so none was compared."], "caution": "Some of these results are doubtful; see the notes after them.", "structure": {"cell": {"a": 8.694, "b": 3.743, "c": 5.74, "beta": 115.34}, "sites": [["Cu", "2a", 0, 0, 0], ["Cu", "2a", 0.0383, 0, 0.4626], ["Cu", "2a", 0.3605, 0, 0.154], ["Au", "2a", 0.6512, 0, 0.8306], ["Au", "2a", 0.7212, 0, 0.3599], ["Si", "2a", 0.3405, 0, 0.703]], "relaxed_in": "r²SCAN", "before_relaxation": {"source": "a calculated one from the Alexandria database", "space_group": "Cm", "cell": {"a": 9.059, "b": 4.167, "c": 5.617, "beta": 125.09}, "sites": [["Cu", "2a", 0, 0, 0], ["Cu", "2a", 0.0213, 0, 0.4739], ["Cu", "2a", 0.3445, 0, 0.2324], ["Au", "2a", 0.6438, 0, 0.8595], ["Au", "2a", 0.7092, 0, 0.4148], ["Si", "2a", 0.3374, 0, 0.7796]]}}, "values": {"formation_energy_eV_per_atom": 0.034, "energy_above_hull_meV_per_atom": 92, "cohesive_energy_eV_per_atom": 3.83, "band_gap_eV": 0.0, "states_at_fermi_level_per_eV_per_atom": 0.28, "unenhanced_sommerfeld_coefficient_mJ_per_K2_per_mol_of_atoms": 0.66, "density_g_per_cm3": 12.05, "volume_Å3_per_atom": 14.07, "magnetic_order": "none", "formation_energy_with_spin_orbit_eV_per_atom": 0.02, "band_gap_with_spin_orbit_eV": 0.0, "states_at_fermi_level_with_spin_orbit_per_eV_per_atom": 0.28, "dimensions_of_bonding": 3, "is_polar": true, "nearest_neighbours_Å": {"Cu–Si": 2.39, "Au–Si": 2.48, "Cu–Au": 2.56}, "neighbours": {"Cu1": "2 Si at 2.51 Å, 5 Cu (4 at 2.53 to 2.87 and 1 at 3.24 Å) and 5 Au (2 at 2.70, 1 at 2.76 and 2 at 2.84 Å)", "Cu2": "1 Si at 2.39 Å, 4 Cu (1 at 2.53, 2 at 2.59 and 1 at 3.24 Å) and 5 Au (1 at 2.56, 2 at 2.67 and 2 at 2.68 Å) [2 more Si at 3.22 Å]", "Cu3": "2 Si at 2.52 and 3.23 Å, 5 Cu (2 at 2.58, 2 at 2.59 and 1 at 2.87 Å) and 5 Au (2 at 2.71, 2 at 2.76 and 1 at 2.84 Å)", "Au1": "3 Si (1 at 2.48 and 2 at 2.79 Å), 7 Cu at 2.67 to 2.76 Å and 2 Au at 2.83 and 3.01 Å [distorted cuboctahedron]", "Au2": "8 Cu at 2.56 to 2.84 Å, 2 Si at 2.59 Å and 2 Au at 2.83 and 3.01 Å", "Si": "7 Cu (4 at 2.39 to 2.52 and 3 at 3.22 to 3.23 Å) and 5 Au (1 at 2.48, 2 at 2.59 and 2 at 2.79 Å) [distorted cuboctahedron]"}, "shortest_distances_of_other_pairs_Å": {"Si–Si": 3.74}, "lowest_mixture_of_other_formulas": [{"formula": "Cu4Si", "space_group": "P2_13", "share_of_atoms": 0.556, "formation_energy_eV_per_atom": -0.081, "structure_is_from": "our own calculations"}, {"formula": "Au4Si", "space_group": "I-42m", "share_of_atoms": 0.278, "formation_energy_eV_per_atom": -0.019, "structure_is_from": "OQMD"}, {"formula": "CuAu2", "space_group": "I4/mmm", "share_of_atoms": 0.167, "formation_energy_eV_per_atom": -0.046, "structure_is_from": "Alexandria"}], "energy_above_that_mixture_meV_per_atom": 92}, "notes_on_the_results": {"notes": ["DFT reaches this structure both by itself and after a learned potential has taken the relaxation's first steps. No distortion of lower symmetry was looked for, except any that an order of spins or orbitals brings, so the crystal may be unstable against one.", "The crystal's relaxation moved far from the starting structure.", "No lower state came from starting with parallel spins."]}, "run_times": {"relaxation_and_ground_state": ["The learned potential PET-MAD, first guess at the structure, which DFT may not use (6 atoms): 14 s on 4 vCPUs (AMD EPYC).", "Our DFT code, r²SCAN single point, 6 runs (6 atoms): from 23 s (96 k-points, spin-polarised) to 74 s (980 k-points) on 4 vCPUs (Intel Xeon), summing to 3.6 min.", "Our DFT code, r²SCAN relaxation, 2 runs (6 atoms): 8 s (480 k-points, 6 steps) and 45 s (980 k-points, 7 steps) on 16 vCPUs.", "Our DFT code, r²SCAN relaxation, 2 runs (6 atoms): 36 s (200 k-points, 5 steps) and 54 s (180 k-points, 9 steps) on 4 vCPUs (Intel Xeon).", "Our DFT code, r²SCAN single point with band energies (6 atoms, 525 k-points, bands at 642 k-points): 14 s on 16 vCPUs (AMD EPYC).", "Our DFT code, r²SCAN single point with density of states (6 atoms, 240 k-points, 1,920-point k-mesh for the density of states): 13 s on 16 vCPUs (Intel Xeon).", "Our DFT code, r²SCAN+SOC single point with density of states (6 atoms, 240 k-points, 1,920-point k-mesh for the density of states): 63 s on 16 vCPUs (Intel Xeon).", "Together these used 60 vCPU-minutes."]}}